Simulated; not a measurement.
{"formula": "La4GeTe3", "space_group": "Cmmm", "property": "electric field gradients and quadrupole couplings", "method": {"name": "r²SCAN+rVV10", "program": "dft", "known_error": "In our tests on 74 crystals, 83 quadrupole couplings of various elements lay typically 10% from the measured ones, and within 25% four times in five, though small ones can be far off."}, "notes": ["The gradients are for atoms at rest. Vzz is the tensor's principal value of largest size. A coupling is the size of eQVzz/h, for the isotope's tabulated quadrupole moment Q (Stone, IAEA, INDC(NDS)-0833, 2021). A site's number counts its element's sites in the structure's order.", "Spin–orbit coupling is left out, which can move the gradients at and beside Te. In our tests it moved some heavy elements' by next to nothing, and Bi's in Bi₂Se₃ by over half."], "caution": "Some of these results are doubtful; see the notes after them.", "structure": {"cell": {"a": 9.153, "b": 12.848, "c": 4.512}, "sites": [["La", "4g", 0.2706, 0, 0], ["La", "4j", 0, 0.2621, 0.5], ["Ge", "2c", 0.5, 0, 0.5], ["Te", "2d", 0, 0, 0.5], ["Te", "4e", 0.25, 0.25, 0]], "relaxed_in": "r²SCAN+rVV10", "starting_structure": "a calculated one from the Open Quantum Materials Database"}, "values": {"sites": {"La1": {"Vzz_1e21_V_per_m2": 3.45, "asymmetry": 0.14, "Vzz_axis": "along b (towards a neighbouring Te)", "isotope": "139La", "quadrupole_coupling_size_MHz": 17.2, "highest_NQR_line_MHz": 3.68}, "La2": {"Vzz_1e21_V_per_m2": -3.58, "asymmetry": 0.05, "Vzz_axis": "along b (along its bonds to Ge and Te)", "isotope": "139La", "quadrupole_coupling_size_MHz": 17.8, "highest_NQR_line_MHz": 3.82}, "Ge": {"Vzz_1e21_V_per_m2": -0.76, "asymmetry": 0.77, "isotope": "73Ge", "quadrupole_coupling_size_MHz": 3.61, "highest_NQR_line_MHz": 0.572}, "Te1": {"Vzz_1e21_V_per_m2": 2.17, "asymmetry": 0.08}, "Te2": {"Vzz_1e21_V_per_m2": -1.85, "asymmetry": 0.32}}}, "ground_state": {"method": "r²SCAN+rVV10", "program": "dft", "energy_above_hull_meV_per_atom": 3, "magnetic_order": "none"}, "notes_on_the_results": {"notes": ["At Ge, Te1 and Te2, a coarser mesh of k-points may change the gradient by up to a quarter, or by 0.04 × 10²¹ V/m² where it is small."]}, "run_times": {"this_property": ["r²SCAN+rVV10 single point with electric field gradients, 2 runs (8 atoms): 17 s (686 k-points) and 27 s (1,458 k-points) on 16 vCPUs (AMD EPYC)."]}}